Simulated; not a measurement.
{"formula": "MoSi2", "space_group": "P6_222", "property": "point defect", "of": {"defect": "Mo vacancy"}, "method": {"name": "r²SCAN supercell at one k-point, searched from several starting structures in PBEsol, corrected for its size, and set against HSE06's band edges, with the energies of the states that are stable or nearly so from a larger supercell of 162 atoms", "program": "VASP 6.6.1, with our DFT code for the band edges and the permittivity, and pydefect 0.10.1 for the correction", "known_error": "This sort of defect wasn't checked systematically, but donors' levels deeper than 0.1 eV were 0.4 eV from measured ones on average, and anion vacancies' 0.6 eV; formation energies were 0.5 eV off for Schottky and Frenkel pairs, nearly all in halides, and a like calculation of neutral oxygen vacancies was 0.8 eV off; those tests had no larger supercell."}, "notes": ["Charges from +2 to −4 were calculated, in a supercell of 72 atoms whose images lie 10.3 Å apart. There, at one mean-value k-point, away from Γ, VASP relaxed 14 defect structures with PBEsol, and then, with r²SCAN, the best at each charge that the defect held. A relaxation stops, often at its first step in the second functional, once it is predicted to gain under 4 meV more in the first or 8 meV in the second, and that gain is counted. One that runs out of steps may have up to 50 meV left. The size correction (after Kumagai and Oba) uses a static permittivity of 47 to 55 by axis.", "The remaining notes are on the crystal's structure and ground state.", "A real form can lie above another if it is made at high pressure or temperature. DFT can also misrank two forms, as r²SCAN puts rutile above anatase, and hcp Co above bcc.", "In an intermetallic compound, boride, carbide or silicide of a transition metal, the gap in r²SCAN can be too wide as well as too narrow."], "caution": "Some of these results are doubtful; see the notes after them.", "structure": {"cell": {"a": 4.584, "c": 6.576}, "sites": [["Mo", "3c", 0.5, 0, 0], ["Si", "6i", 0.1639, 0.3278, 0]], "relaxed_in": "r²SCAN", "starting_structure": "a calculated one from the Materials Project"}, "values": {"host_band_gap_eV": 0.54, "stable_charges": null, "transition_levels": [{"charges": "-3/-4", "above_valence_band_eV": null, "below_conduction_band_eV": null}], "formation_energy_with_fermi_level_at_valence_band_top_eV": {"-3": null, "-4": 2.71}, "formation_energy_with_fermi_level_in_mid_gap_eV": 1.63, "growth_for_these_energies": {"favours_the_defect": "most", "chemical_potentials_from_elements_at_0_K_eV": {"Mo": -1.32}, "in_equilibrium_with": ["elemental Si"]}, "opposite_growth": {"chemical_potentials_from_elements_at_0_K_eV": {"Mo": -0.35}, "in_equilibrium_with": ["solid Mo₅Si₃ from the Materials Project"], "adds_to_formation_energy_eV": 0.98}}, "ground_state": {"method": "r²SCAN", "program": "our DFT code", "energy_above_hull_meV_per_atom": 30, "magnetic_order": "none"}, "notes_on_the_results": {"notes": ["Aligned by the mean electrostatic potential, HSE06's valence-band top lies 0.21 eV below r²SCAN's, and its conduction-band bottom 0.17 eV above r²SCAN's, whose gap is 0.16 eV with the supercell's settings. Unless it is said below, a deep level stays put while those edges move, so its depth changes by that edge's shift.", "With r²SCAN, VASP also relaxed the states that are stable or nearly so in a larger supercell, of 162 atoms whose images lie 13.2 Å apart, and corrected them likewise. That changed their energies by +0.07 eV at 0, +0.08 eV at −2 and −0.21 eV at −4. The results include those changes, while the structures and any other state's energy are the first cell's. Counting from the valence-band top, the first cell alone gave (0/−1) not settled; (−1/−2) not settled; (−2/−4) unsettled at 0.21 eV. A still larger cell might move the formation energy by up to as much again, either way.", "The level (−3/−4) isn't settled: at a charge of −3, its hole might trap itself in so polar a crystal, and no distortion that would trap it was calculated. It isn't known whether the defect can turn positive. At a charge of −2 the hole has a wide orbital made of the band's own states, so that hole's energy is counted from the valence-band top, and moves with it from r²SCAN to HSE06.", "At a charge of −2, its 10 nearest Si (at first 2.57 to 2.67 Å away) move about 0.1 Å inwards. At a charge of −4, its 10 nearest Si (at first 2.57 to 2.67 Å away) move about 0.15 Å inwards.", "These further numbers aren't settled. A state at a charge of −3 isn't counted, since a carrier might trap itself more deeply. If it is counted, then by r²SCAN's own states, at 0, −2, −3 and −4, (−3/−4) lies 0.27 eV above the valence-band top. With a calculated band mass of 0.49 free-electron masses, a hydrogen-like model would bind the hole at a charge of −1 by under 0.01 eV.", "Whether a charge more positive than −3 is stable isn't known, since that turns on an energy that this method can't give.", "These numbers aren't settled, and are only for information. The charges that came out stable are 0, −1, −2 and −4. With the Fermi level at the valence-band top, the formation energy came out at 2.56 eV or less at a charge of 0, 2.56 eV or less at −1, 2.58 eV at −2 and 2.67 eV or less at −3. A bound isn't a run's energy, but that of the next charge with a weakly bound carrier added. Counted from the valence-band top, the runs put the level (−2/−4) at 0.07 eV.", "The size correction reaches 1.6 eV in the first supercell, so the energy at a charge of −4 is less sure.", "The remaining notes are on the crystal's structure and ground state.", "The crystal lies 30 meV per atom above another structure of this formula, a measured one (COD 1010282) in space group I4/mmm."]}, "run_times": {"this_property": ["Our DFT code, r²SCAN single point (9 atoms, 100 k-points): 3 s on 4 vCPUs (Intel Xeon 6975P-C).", "Our DFT code, HSE06 single point with band energies (9 atoms, 144 k-points, bands at 1 k-point): 24 s on 16 vCPUs (AMD EPYC).", "Our DFT code, r²SCAN single point with band energies (9 atoms, 245 k-points, bands at 4 k-points): 6 s on 4 vCPUs (AMD EPYC).", "Our DFT code, r²SCAN DFPT Γ-point phonons, permittivity and Born charges with their ground state (9 atoms, 384 k-points, 1,152-point k-mesh for the density and further k-points of its own for the field's response): 2.8 min on 4 vCPUs (Intel Xeon Platinum 8488C).", "pydefect, finite-size charge corrections, 17 runs: 2 to 3 s each on 4 vCPUs (AMD EPYC), summing to 40 s.", "Its runs, timed or not, include those on the perfect crystal, and any on an element, but not those behind its hull of competing phases."]}}